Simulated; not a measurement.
{"formula": "Na2PdS2", "space_group": "Immm", "property": "spin–orbit splittings at the band edges", "method": {"name": "r²SCAN with spin–orbit coupling", "program": "dft", "known_error": "In our tests on 11 semiconductors with no atom heavier than tellurium, r²SCAN's split-off energies were typically 5% under the measured ones (in Carrier and Wei, arXiv:cond-mat/0403409), while its gaps are usually too narrow, and its spin splittings have had only one test against measurement (Sakano et al., arXiv:1205.3005)."}, "notes": ["The bands, and so the gap, were made self-consistent with spin–orbit coupling, with no atom moved.", "The crystal has an inversion, which with time reversal keeps every level twofold, so no band's spins are split.", "Coordinates of k are in the reciprocal axes of the conventional cell."], "caution": "The crystal's structure or ground state is in some doubt; see the notes after the results.", "structure": {"cell": {"a": 3.515, "b": 6.712, "c": 8.352}, "sites": [["Na", "4i", 0, 0, 0.3032], ["Pd", "2b", 0, 0.5, 0.5], ["S", "4g", 0, 0.2355, 0]], "relaxed_in": "r²SCAN", "starting_structure": "a guess, made by putting other elements into another crystal's structure, and relaxing or resizing it with learned potentials"}, "values": {"r²SCAN_gap_without_the_coupling_eV": 0.76, "r²SCAN_gap_with_the_coupling_eV": 0.76, "valence_top_at": "zone-boundary point k = (0, 0, 1)", "conduction_bottom_at": "near k = (0.25, 0.49, 0.05)", "valence_spin_splitting_meV": 0, "valence_spin_splitting_coefficient_α_eV_Å": 0, "conduction_spin_splitting_meV": 0, "conduction_spin_splitting_coefficient_α_eV_Å": 0}, "ground_state": {"method": "r²SCAN", "program": "dft", "energy_above_hull_meV_per_atom": 14, "magnetic_order": "none"}, "notes_on_the_results": {"notes": ["Without the coupling, neither edge is a threefold level that lies clear of the other bands, so no split-off energy is given.", "The remaining notes are on the crystal's structure and ground state.", "The crystal lies 14 meV per atom above another structure of this formula, one from the Materials Project in space group Cmc2_1.", "At its size, the gap in r²SCAN is typically 20 to 40% too narrow, by our tests, and can be under half the real one."]}, "run_times": {"this_property": ["r²SCAN+SOC single point with band energies (5 atoms, 144 k-points, with a search for the band edges over many further k-points): 9 s on 16 vCPUs (Intel Xeon)."]}}